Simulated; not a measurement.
{"formula": "Dy2FeGa8", "space_group": "P4/mmm", "property": "plasma frequency and Fermi velocity", "method": {"name": "r²SCAN", "program": "Our DFT code and BoltzTraP2 26.3.1", "known_error": "In our tests on 28 metals, its plasma frequencies missed the measured ones by 13% in the median and were mostly too high, most of all in the magnets Fe and FeSn, at 1.7 and 2.6 times the measured."}, "notes": ["BoltzTraP2 interpolated the bands from 7560 irreducible k-points. The sums over the Fermi surface are at 300 K, without spin–orbit coupling. The plasma frequency is Drude's, unscreened. All electrons are taken to have one mean free path λ, which isn't calculated. Correlations that make electrons heavier are left out.", "These are the figures of the magnetic order that is given, and can change much with that order.", "The remaining notes are on the crystal's structure and ground state.", "Dy is calculated as trivalent, with its 4f electrons held in the core, so their moment and levels are left out. Its PAW file is pslibrary's, regenerated with an added f projector that was set by agreement with VASP.", "r²SCAN puts the magnetic metals Cr, Fe and Co too low in energy beside many of their compounds, so one that has been made can seem unstable, most of all where that element is among its competing phases.", "r²SCAN can give a metal moments that are too large, or that the real one lacks, and can choose the wrong order."], "structure": {"cell": {"a": 4.21, "c": 11.09}, "sites": [["Dy", "2g", 0, 0, 0.3077], ["Fe", "1a", 0, 0, 0], ["Ga", "2e", 0, 0.5, 0.5], ["Ga", "2h", 0.5, 0.5, 0.3061], ["Ga", "4i", 0, 0.5, 0.1174]], "relaxed_in": "r²SCAN", "starting_structure": "a calculated one from the Materials Project"}, "values": {"plasma_frequency_eV": 3.72, "rms_fermi_velocity_1e5_m_per_s": 5.52, "resistivity_times_mean_free_path_1e-16_ohm_m2": 21.1, "lowest_plasma_frequency_eV": 3.59, "highest_plasma_frequency_eV": 3.79, "resistivity_times_mean_free_path_along_best_axis_1e-16_ohm_m2": 20.3, "resistivity_times_mean_free_path_along_worst_axis_1e-16_ohm_m2": 22.8}, "ground_state": {"method": "r²SCAN", "program": "our DFT code", "energy_above_hull_meV_per_atom": 16, "magnetic_order_without_4f_moments": "antiferromagnetic"}, "notes_on_the_results": {"notes": ["The plasma frequency is 3.79 eV in the ab plane and 3.59 along c, with a root mean square of 3.72. On their own k-mesh, these sums have 0.31 states per eV and atom at the Fermi level.", "The resistivity times λ is 20.3 × 10⁻¹⁶ Ω m² in the ab plane and 22.8 along c, with a harmonic mean of 21.1."]}, "run_times": {"this_property": ["Our DFT code, r²SCAN single point with band energies, 29 runs (22 atoms, 243 k-points, spin-polarised): from 31 s (bands at 30 k-points) to 2.9 min (bands at 630 k-points) on 16 vCPUs (AMD EPYC), summing to 62 min.", "BoltzTraP2, band interpolation and Boltzmann transport, 6 runs (22 atoms, 16 bands): from 4 s (30 irreducible k-points) to 52 s (2,669 irreducible k-points) on 4 vCPUs (Intel Xeon), summing to 86 s.", "BoltzTraP2, band interpolation and Boltzmann transport (22 atoms, 16 bands, 7,560 irreducible k-points): 5.4 min on 32 vCPUs (AMD EPYC).", "Together these used 19 vCPU-hours."]}}